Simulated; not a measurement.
{"formula": "C5H6ClN3", "space_group": "P2_1/c", "property": "orbital make-up of the electronic states", "method": {"name": "r²SCAN+rVV10, with Löwdin's projections of the states", "program": "our DFT code", "known_error": "In our tests on 61 crystals, our DFT code and VASP agreed within 0.05 eV on a centre and 1 point on a share nine times in ten, but another choice of orbitals often changes a share by 10 to 60% of itself, and typically moves a centre by 0.1 eV, or by 0.3 for an early metal's d and 0.7 for a metal's p."}, "notes": ["Our DFT code projects the states on free atoms' orbitals, made orthogonal by Löwdin's method, and our own script averages over energy, so counts and shares are approximate.", "A shell's centre is the mean energy of the middle 80% of its filled states, over all its element's atoms, and its marks are the means around their 10% and 90% points. Its count includes its share of the bonds, so a formally empty shell has one too.", "Energies are from the valence-band top, and states are counted down to −12 eV. A shell may have gaps between its marks, so its centre is a mean and needn't be a level. Weight in a distant band can pull a mark far out, and the centre too.", "The shares of the highest filled and the lowest empty state are means over any states that are degenerate with them. Those within 0.3 eV can differ, since a flatter band nearby can outweigh that state.", "The rest of the states lies in shells that aren't named, such as most elements' outer s, or in no orbital, as between the atoms.", "The remaining notes are on the crystal's structure and ground state.", "In a crystal of molecules, the gap in r²SCAN+rVV10 was typically 35 to 45% narrower than by G₀W₀ in our tests."], "caution": "Some of these results are doubtful; see the notes after them.", "values": {"filled_shells": {"C 2p": {"electrons_per_atom": 2.6, "centre_eV": -5.55, "lower_mark_eV": -9.4, "upper_mark_eV": -1.9}, "H 1s": {"electrons_per_atom": 0.7, "centre_eV": -5.9, "lower_mark_eV": -10.2, "upper_mark_eV": -2.8}, "N 2p": {"electrons_per_atom": 3.6, "centre_eV": -4.28, "lower_mark_eV": -9.8, "upper_mark_eV": -0.6}, "Cl 3p": {"electrons_per_atom": 5.1, "centre_eV": -3.42, "lower_mark_eV": -6.8, "upper_mark_eV": -1.7}}, "shares_within_0.3_eV_of_the_valence_band_top_percent": {"N 2p": 66, "C 2p": 26, "H 1s": 6, "Cl 3p": 1, "the rest": 1}, "shares_within_0.3_eV_of_the_conduction_band_bottom_percent": {"C 2p": 68, "N 2p": 21, "Cl 3p": 3, "H 1s": 1, "the rest": 7}, "shares_of_the_highest_filled_state_percent": {"N 2p": 64, "C 2p": 27, "H 1s": 6, "Cl 3p": 1, "the rest": 1}, "shares_of_the_lowest_empty_state_percent": {"C 2p": 68, "N 2p": 19, "Cl 3p": 3, "H 1s": 1, "the rest": 9}}, "structure": {"cell": {"a": 3.686, "b": 11.092, "c": 14.963, "beta": 95.8}, "sites": [["C", "4e", 0.1271, 0.0002, 0.2663], ["C", "4e", 0.1464, 0.09, 0.204], ["C", "4e", 0.2305, 0.2424, 0.5605], ["C", "4e", 0.2782, 0.0542, 0.1224], ["C", "4e", 0.3314, 0.6389, 0.6756], ["H", "4e", 0.0604, 0.7286, 0.935], ["H", "4e", 0.0675, 0.1822, 0.2162], ["H", "4e", 0.3038, 0.1991, 0.4995], ["H", "4e", 0.3808, 0.1986, 0.6183], ["H", "4e", 0.4221, 0.0998, -0.001], ["H", "4e", 0.4049, 0.7323, 0.6644], ["N", "4e", 0.2108, 0.615, 0.755], ["N", "4e", 0.3204, 0.1312, 0.0561], ["N", "4e", 0.3728, 0.5626, 0.6097], ["Cl", "4e", -0.0116, 0.0377, 0.3709]], "relaxed_in": "r²SCAN+rVV10", "starting_structure": "a measured one from the Crystallography Open Database"}, "ground_state": {"method": "r²SCAN+rVV10", "program": "our DFT code", "energy_above_hull_meV_per_atom": 259, "magnetic_order": "none"}, "notes_on_the_results": {"notes": ["What a shell has below the lowest energy that is counted, as in the 2s bands of N, O and F, is left out, so its count can be short. That limit may run through a band here, so the marks and centres of H 1s may depend on it.", "The remaining notes are on the crystal's structure and ground state.", "Its volume ends 7% smaller than in the measured structure from which it began. The calculation leaves out thermal and zero-point expansion.", "Another structure of this formula, in space group P2_1/c too, made of separate C₅H₆N₃Cl molecules whose atoms are bonded differently, lies 42 meV per atom below the crystal."]}, "run_times": {"this_property": ["Our DFT code, r²SCAN+rVV10 single point with density of states (60 atoms, 63 k-points, 300-point k-mesh for the density of states): 81 s on 16 vCPUs (AMD EPYC)."]}}